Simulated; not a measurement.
{"formula": "SmAuBi2", "space_group": "P4/nmm", "property": "electric field gradients and quadrupole couplings", "method": {"name": "r²SCAN+rVV10", "program": "our DFT code", "known_error": "These runs use's own PAW data, which differ from the ground state's."}, "notes": ["Spin–orbit coupling is left out, which can move the gradients at and beside Au and Bi. In our tests it moved some heavy elements' by next to nothing, and Bi's in Bi₂Se₃ by over half.", "In our tests on five metals of lanthanides with 4f in the core, each relaxed in both codes, our DFT code's and VASP's gradients at atoms other than the lanthanide and Pt differed by up to a quarter, and small ones and their asymmetries by more.", "Any hyperfine field from the 4f moments of Sm is left out.", "The remaining notes are on the crystal's structure and ground state.", "Sm is calculated as trivalent, with its 4f electrons held in the core, so their moment and levels are left out. Its PAW file is pslibrary's, regenerated with an added f projector that was set by agreement with VASP.", "The ground state's values with spin–orbit coupling are our DFT code's without it, plus the changes that VASP finds in r²SCAN, since our DFT code can't add it with our PAW files that hold 4f electrons in the core."], "caution": "Some of these results are doubtful; see the notes after them.", "structure": {"origin_choice": 2, "cell": {"a": 4.596, "c": 9.901}, "sites": [["Sm", "2c", 0.25, 0.25, 0.2354], ["Au", "2a", 0.75, 0.25, 0], ["Bi", "2b", 0.75, 0.25, 0.5], ["Bi", "2c", 0.25, 0.25, 0.8102]], "relaxed_in": "r²SCAN+rVV10", "starting_structure": "a calculated one from the Materials Project"}, "values": {"sites": {"Sm": {"Vzz_1e21_V_per_m2": null}, "Au": {"Vzz_1e21_V_per_m2": -3.59, "asymmetry": 0.0, "isotope": "197Au", "quadrupole_coupling_size_MHz": 47.5, "highest_NQR_line_MHz": 23.8}, "Bi1": {"Vzz_1e21_V_per_m2": -59.3, "asymmetry": 0.0, "Vzz_axis": "along c", "isotope": "209Bi", "quadrupole_coupling_size_MHz": 605, "highest_NQR_line_MHz": 101}, "Bi2": {"Vzz_1e21_V_per_m2": 49.4, "asymmetry": 0.0, "Vzz_axis": "along c", "isotope": "209Bi", "quadrupole_coupling_size_MHz": 504, "highest_NQR_line_MHz": 84.1}}}, "ground_state": {"method": "r²SCAN+rVV10", "program": "our DFT code", "energy_above_hull_meV_per_atom": 54, "magnetic_order_without_4f_moments": "none"}, "notes_on_the_results": {"notes": ["The gradients are for atoms at rest. Vzz is the tensor's principal value of largest size. A coupling is the size of eQVzz/h, for the isotope's tabulated quadrupole moment Q (Stone, IAEA, INDC(NDS)-0833, 2021, and for Bi arXiv:2503.19488). A site's number counts its element's sites in the structure's order.", "In 10²¹ V/m², Vzz comes out as −2.17 (asymmetry 0.00) at Sm. That isn't given as a value, since the 4f electrons are frozen as a round shell, which leaves out their own gradient.", "By Löwdin's projections in our DFT code, Bi1's p orbital along the axis of Vzz holds 1.31 electrons, and the two across it 1.01 each on average; Bi2's p orbital along the axis of Vzz holds 1.09 electrons, and the two across it 1.23 each on average. These counts move charge from anions to cations, so they compare only between sites with like neighbours, and to about 0.03 electron. In our tests such counts followed large changes of a gradient, but not always those of about 10%.", "The gradient at Au is less sure than the known error says. Those of linear gold(I) were 11 to 38% too small, and those of square-planar gold(III) up to 1.9 mm/s off, most of all where the measured one is near zero.", "At Au, a coarser mesh of k-points may change the gradient by up to a quarter, or by 0.04 × 10²¹ V/m² where it is small."]}, "run_times": {"this_property": ["Our DFT code, r²SCAN+rVV10 single point with electric field gradients (8 atoms, 1,960 k-points): 33 s on 4 vCPUs (AMD EPYC).", "Our DFT code, r²SCAN+rVV10 single point with electric field gradients on a coarser k-mesh as a check (8 atoms, 968 k-points): 77 s on 4 vCPUs (Intel Xeon).", "Our DFT code, r²SCAN+rVV10 single point (8 atoms, 432 k-points): 35 s on 4 vCPUs (AMD EPYC).", "Together these used 9.7 vCPU-minutes."]}}